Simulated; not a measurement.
{"formula": "Hg2ZnTe3", "space_group": "Cc", "property": "electric field gradients and quadrupole couplings", "method": {"name": "r²SCAN+rVV10", "program": "dft", "known_error": "These runs use's own PAW data, which differ from the ground state's."}, "notes": ["The gradients are for atoms at rest. Vzz is the tensor's principal value of largest size. A coupling is the size of eQVzz/h, for the isotope's tabulated quadrupole moment Q (Stone, IAEA, INDC(NDS)-0833, 2021). A site's number counts its element's sites in the structure's order.", "Spin–orbit coupling is left out, which can move the gradients at and beside Hg and Te. In our tests it moved some heavy elements' by next to nothing, and Bi's in Bi₂Se₃ by over half.", "The remaining notes are on the crystal's structure and ground state.", "With spin–orbit coupling a gap in r²SCAN+rVV10 is usually too narrow, so it needn't be nearer the real one than the gap without."], "caution": "The crystal's structure or ground state is in some doubt; see the notes after the results.", "structure": {"cell": {"a": 7.79, "b": 13.539, "c": 7.785, "beta": 109.25}, "sites": [["Hg", "4a", 0, 0.0847, 0], ["Hg", "4a", 0.0037, 0.2551, 0.4996], ["Zn", "4a", 0.0009, 0.42, 0.9984], ["Te", "4a", 0.1163, 0.4261, 0.3588], ["Te", "4a", 0.1212, 0.2603, 0.8824], ["Te", "4a", 0.1428, 0.0846, 0.3833]], "relaxed_in": "r²SCAN+rVV10", "starting_structure": "a calculated one from the Alexandria database"}, "values": {"sites": {"Hg1": {"Vzz_1e21_V_per_m2": 3.68, "asymmetry": 0.21, "Vzz_axis": "at 57° to its shortest bond (to Te)", "isotope": "201Hg", "quadrupole_coupling_size_MHz": 34.4, "highest_NQR_line_MHz": 17.3}, "Hg2": {"Vzz_1e21_V_per_m2": -1.83, "asymmetry": 0.6, "Vzz_axis": "at 49° to its shortest bond (to Te)", "isotope": "201Hg", "quadrupole_coupling_size_MHz": 17.1, "highest_NQR_line_MHz": 9.05}, "Zn": {"Vzz_1e21_V_per_m2": -0.38, "asymmetry": 0.41, "isotope": "67Zn", "quadrupole_coupling_size_MHz": 1.12, "highest_NQR_line_MHz": 0.327}, "Te1": {"Vzz_1e21_V_per_m2": -6.51, "asymmetry": 0.58}, "Te2": {"Vzz_1e21_V_per_m2": -4.4, "asymmetry": 0.59}, "Te3": {"Vzz_1e21_V_per_m2": -5.06, "asymmetry": 0.48}}}, "ground_state": {"method": "r²SCAN+rVV10", "program": "dft", "energy_above_hull_meV_per_atom": 5, "magnetic_order": "none"}, "notes_on_the_results": {"notes": ["We haven't compared a gradient at Hg1 and Hg2 with measurement, so the known error doesn't cover it.", "The remaining notes are on the crystal's structure and ground state.", "In r²SCAN+rVV10, a gap as narrow as this crystal's is often half the real one, or less."]}, "run_times": {"this_property": ["r²SCAN+rVV10 single point with electric field gradients (12 atoms, 108 k-points): 64 s on 4 vCPUs (Intel Xeon)."]}}